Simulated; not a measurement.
{"formula": "VPd6Zn5", "space_group": "Cmmm", "property": "magnetic ground state among collinear orders", "method": {"name": "r²SCAN", "program": "dft", "known_error": "On metals of V to Ni other than oxides and halides in our tests, it told rightly whether a magnet has a net moment or is an antiferromagnet in 82 of 96, made strong magnets' net moments 14% too large on average, and gave moments to 13 of 22 that have no magnetic order. Its competing phases and elements may have used any of our builds. Put on one zero, their energies agreed within 0.13 meV per atom in nine of ten, but about one magnetic run in fifty ended in another state."}, "notes": ["The moments are spins alone, and a site's is that within a sphere whose radius is about 0.4 of its atom's shortest bond.", "Plain r²SCAN's moments in the antiferromagnetic metals that we tested were about right where the measured ones are large, but 1 to 2 μB too high where those are about 2 μB or less. Plain r²SCAN also gives moments, small or large, to many metals that have no magnetic order."], "caution": "Some of these results are doubtful; see the notes after them.", "values": {"magnetic_order": "antiferromagnetic", "kind_of_order_is_decided_in_this_method": true, "net_moment_μB_per_formula_unit": 0.0, "site_moments_μB": {"V": [2.12, -2.12]}, "list_of_orders": [{"order": "the ground state's order (spins opposed in all of the V–V pairs at 4.05 Å, half at 6.43 Å and all at 6.85 Å)", "energy_meV_per_magnetic_atom": -33}, {"order": "spins opposed in none of the V–V pairs at 4.05 Å, all at 6.43 Å and all at 6.85 Å", "energy_meV_per_magnetic_atom": -9.6}, {"order": "spins opposed in all of the V–V pairs at 4.05 Å, half at 6.43 Å and none at 6.85 Å", "energy_meV_per_magnetic_atom": -2.6}, {"order": "spins opposed in none of the V–V pairs at 4.05 Å, all at 6.43 Å and none at 6.85 Å", "energy_meV_per_magnetic_atom": -2.1}, {"order": "parallel spins", "energy_meV_per_magnetic_atom": 0}]}, "structure": {"cell": {"a": 4.053, "b": 12.214, "c": 6.849}, "sites": [["V", "2a", 0, 0, 0], ["Pd", "4l", 0, 0.5, 0.2543], ["Pd", "8n", 0, 0.168, 0.2535], ["Zn", "2d", 0, 0, 0.5], ["Zn", "4i", 0, 0.3352, 0], ["Zn", "4j", 0, 0.3354, 0.5]], "relaxed_in": "r²SCAN", "starting_structure": "a calculated one from the Alexandria database"}, "ground_state": {"method": "r²SCAN", "program": "dft", "energy_above_hull_meV_per_atom": 32}, "notes_on_the_results": {"notes": ["By their coarse meshes of k-points, the list's energies can be several meV off.", "Spins are opposed in all of the V–V pairs at 4.05 Å. The spins form alternating (111) layers, 3.4 Å apart.", "This is the lowest state found from seven collinear starts. The list's distances and energies, per V, are from rougher runs with fewer k-points, on the structure relaxed from parallel spins. With the full k-points, and relaxed only where that promised a gain, this state lies 38 meV per V below parallel spins. Relaxing this order promised next to no gain, so its structure is the one to which the parallel start relaxed. The list leaves out further states, from +10.6 up."]}}